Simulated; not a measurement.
{"film": "amorphous In–Ga–Zn oxide (In:Ga:Zn = 2:1:1)", "defect": "one added H", "method": "Plane-wave PAW DFT in VASP 6.6.1, with the potentials In_d, Ga_d_GW, Zn, O and H, at 450 eV, in a periodic amorphous cell of about 72 metal atoms, made self-consistent at the one k-point (¼, ¼, ¼). Each run begins with a rough one in PBEsol, which in a charged cell gives a BRMIX warning, as it starts from neutral atoms. Every run is a single point at a structure that r²SCAN relaxed in our DFT code, in a cell that a learned potential had quenched. A defect's structure is a minimum from a search about one site. It needn't be the lowest there, nor its charge the stable one. The cell has one defect for about 100 O, and a uniform background cancels any charge. Its O are matched to the perfect film's by the least movement, which also names any vacant site, and a distance from the defect is from the nearest of that site and its H. r²SCAN and LAK are meta-GGAs, and HSE06 is a screened hybrid. A shift is a core electron's binding energy, as XPS sees it, less its element's mean in the perfect cell. An initial-state shift has no hole, and is that of the depth of r²SCAN's 1s level, for the metals too. A shift with the hole comes from the cost in total energy of taking an electron from one atom's O 1s, In 3d, Ga 2p or Zn 2p shell and out of the cell, while the valence electrons relax, without spin, and the atoms and the other core electrons are held. That cost less the 1s level's depth is set against its mean over eight O, or two atoms of that metal, drawn at random from the perfect cell, and the difference is added to the initial-state shift. A defect's cell is aligned with the perfect one on the levels of the half of the atoms that lie furthest from the defect. The atoms described are any hydroxyl's O, the nearest metal to any H on metal and, where electrons are trapped, the nearby metal or pair of metals whose spheres gain most s electrons in r²SCAN. Beside an H, those must also match the metals that hold the electrons in our DFT code. If that leaves no O or no metal, the most changed one is added, which is that within 4 Å whose 1s level the defect moves most, up or down. In, Ga and Zn count as bonded to O within 2.65, 2.35 and 2.5 Å, and to H within 2.45, 2.2 and 2.25, and H to O within 1.3.", "film's_making": "The film is modelled by 8 cubic, periodic and stoichiometric cells of 171 atoms, with no surface and no hydrogen of their own. A learned potential cooled each from a melt, at 10 K/ps from 1,900 to 700 K, at no pressure. r²SCAN relaxed the cells to zero pressure, though a cube keeps a shear stress of about 1 GPa, and aged them: it put a vacancy (neutral, and +2) or a proton at each O, or a hydride beside each metal atom, relaxed, undid that and relaxed again, and kept any form that was over 0.04 eV lower with no O–O or metal–metal bond. A wider search can still find lower ones. A sputtered or ALD film isn't made so, and its structure may differ.", "known_errors": "An initial-state shift can have the wrong sign beside a defect: in our first 450 or so defects, r²SCAN's hole added 0.4 to 1.0 eV at a hydroxyl, and took 0.3 to 1.0 eV from a metal with trapped electrons, 0.2 ± 0.1 from a hydride's metal and 0.1 ± 0.2 from an O beside a vacancy. Beside a charged defect that was alone, with no free carriers, the shifts would be roughly 0.2 eV higher for each positive charge and lower for each negative one, which can be 100% of them, and that isn't added. The few drawn atoms leave the zero of the shifts with a hole unsure by about 0.04 eV, or 8% of a shift of 0.5 eV. In five defects' cells, a cutoff of 600 eV or four k-points moved r²SCAN's shifts by at most 0.01 eV, or 2% of their mean size. Between gases, such shifts were within about 5% of those of PySCF with all electrons, though each metal had only two or three gases. No larger cell was tried, and no second code has repeated a film.", "lab_check": "Against hydroxyls' measured O 1s shifts in eight crystalline hydroxides and oxyhydroxides, r²SCAN's were 14% (0.16 eV) off on average, mostly too small, which passes our bar of 25%. LAK's and HSE06's were 12% off. In amorphous InGaZnO₄, ZnGa₂O₄ and ZnAl₂O₄, seven separations of O 1s from a metal's line, less the same in that metal's own oxide, were 92% (0.23 eV) off in r²SCAN, which misses that bar, though the sources themselves scatter by 0.1 to 0.3 eV. The shifts of metal–metal bonds in GaSe and InSe had the right sign and were 33% too small, but are too few for a test. No shift at a vacancy or a hydride was checked.", "series": "XPS shifts: added H atoms in amorphous In–Ga–Zn oxide (In:Ga:Zn = 2:1:1)", "cell": {"name": "cell 2, site 152", "atoms_with_no_defect": "In36 Ga18 Zn18 O99", "side_Å": 13.01, "film's_density_g/cm³": 6.1}, "charge": "+1", "hydrogen_is": "a hydroxyl", "atoms_within_4_Å_of_the_defect_or_described_below,_by_their_numbers_in_this_cell,_xyz_in_Å": "H 171: 0.00 0.00 0.00; O 114: 0.44 -0.62 -0.63; O 152: -0.63 1.20 1.19; In 3: 0.71 0.74 -2.36; Ga 49: 0.11 2.58 0.14; In 25: 0.35 -2.33 1.13; Ga 43: -2.29 0.05 1.27; O 89: -2.65 -0.50 -0.45; O 131: -1.20 -1.25 2.21; In 27: -0.97 -1.98 -1.83; O 140: -0.27 2.41 -1.63; O 154: 2.05 -1.13 1.90; O 159: 1.85 2.49 0.79; O 161: -1.19 -3.14 -0.06; In 30: 2.62 0.89 1.94; O 99: -1.07 -0.35 -3.20; O 78: 2.50 1.93 -2.19; O 137: 1.98 -3.34 0.03; O 82: 3.91 0.18 0.25; Zn 69: -0.40 -0.49 3.91; In 16: -1.38 2.56 2.71; O 160: 0.72 -2.94 -2.60", "about_this_form": ["The film doesn't go back once this defect is undone, so its changes include a lasting rearrangement."], "atoms": [{"line": "O 1s of atom 114", "is": "a hydroxyl's O", "neighbours_(and_how_many_O_each_metal_has)": "In at 2.22 Å (5 O), In at 2.30 Å (6 O), In at 2.45 Å (6 O); H at 0.986 Å", "from_the_defect_Å": 0.99, "in_the_perfect_film": "Ga at 1.97 Å (4 O), In at 2.19 Å (5 O), In at 2.24 Å (6 O), In at 2.34 Å (6 O)", "moved_from_there_Å": 0.36, "initial-state_shift_in_r²SCAN_eV": 0.79, "of_which_the_change_from_the_perfect_film_eV": 0.61, "shift_with_the_hole_eV": {"r²SCAN": 1.24, "LAK": 1.4, "HSE06": 1.26}}, {"line": "In 3d of atom 3", "is": "the most changed metal within 4 Å", "neighbours": "O at 2.05, 2.08, 2.16, 2.22 and 2.25 Å; nearest metal Zn at 3.02 Å", "from_the_defect_Å": 2.57, "in_the_perfect_film": "O at 2.06, 2.09, 2.19, 2.24 and 2.25 Å; nearest metal Ga at 3.08 Å", "moved_from_there_Å": 0.24, "initial-state_shift_in_r²SCAN_eV": -0.02, "of_which_the_change_from_the_perfect_film_eV": -0.24, "shift_with_the_hole_eV": {"r²SCAN": -0.04, "LAK": -0.02, "HSE06": -0.03}}], "other_atoms_within_4_Å": {"columns": "the atom (and its neighbours), its distance from the defect in Å, its initial-state shift in r²SCAN, and the change in that from the perfect film, in eV", "rows": ["O 152 (InGa2) 1.80 -0.06 -0.25", "Ga 49 (4 O) 2.59 0.06 -0.01", "In 25 (6 O) 2.61 -0.07 0.04", "Ga 43 (5 O, was 4 O) 2.62 0.21 0.00", "O 89 (InGa2) 2.73 -0.13 -0.02", "O 131 (In2GaZn) 2.81 0.23 -0.14", "In 27 (6 O) 2.87 -0.28 0.13", "O 140 (InGaZn) 2.92 0.00 -0.13", "O 154 (In4) 3.02 0.09 0.01", "O 159 (In2Ga) 3.20 -0.02 0.06", "O 161 (In3) 3.36 -0.27 0.10", "In 30 (5 O) 3.38 0.13 -0.04", "O 99 (In3Ga) 3.39 -0.06 0.09", "O 78 (In2Ga, was In2GaZn) 3.84 0.02 -0.12", "O 137 (In3Ga) 3.89 -0.23 -0.02", "O 82 (In3Ga) 3.92 0.40 0.18", "Zn 69 (4 O) 3.96 0.24 0.04", "In 16 (6 O) 3.97 0.28 0.23", "O 160 (InGaZn) 3.99 -0.92 -0.08"]}, "initial-state_shifts_in_r²SCAN_of_the_cell's_98_O_other_than_a_hydroxyl's": {"mean_change_from_the_perfect_film_of_the_12_within_4_Å_eV": -0.03, "greatest_eV": {"here": 1.21, "at_the_same_sites_in_the_perfect_film": 1.22}, "number_over_+0.8_eV": {"here": 1, "at_the_same_sites_in_the_perfect_film": 1}}, "rough_addition_to_the_shifts_beside_the_defect_if_it_were_alone,_with_no_background_or_free_carriers,_as_a_point_charge_in_the_film's_calculated_static_permittivity_eV": 0.19, "mean_seconds_for_one_hole_on_16_vCPUs,_with_the_last_two_starting_from_r²SCAN's_orbitals": {"the start in PBEsol": 224, "r²SCAN": 350, "LAK": 470, "HSE06": 2632}, "run_times": ["r²SCAN ground state, with core levels and field gradients, in VASP, 2 runs (171 to 172 atoms): 487 to 524 s each on 16 vCPUs (AMD EPYC, Intel Xeon).", "single points with a core hole in r²SCAN, then LAK, then HSE06, in VASP, 2 runs (172 atoms): 2,997 to 4,358 s each on 16 vCPUs (AMD EPYC, Intel Xeon).", "LAK ground state, with core levels and field gradients, in VASP (172 atoms): 1,183 s on 16 vCPUs (AMD EPYC).", "HSE06 ground state, with core levels and field gradients, in VASP (172 atoms): 3,315 s on 16 vCPUs (AMD EPYC)."]}